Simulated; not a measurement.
{"formula": "CaYPd5P2", "space_group": "P4/mmm", "property": "orbital make-up of the electronic states", "method": {"name": "r²SCAN, with Löwdin's projections of the states", "program": "our DFT code", "known_error": "In our tests on 61 crystals, our DFT code and VASP agreed within 0.05 eV on a centre and 1 point on a share nine times in ten, but another choice of orbitals often changes a share by 10 to 60% of itself, and typically moves a centre by 0.1 eV, or by 0.3 for an early metal's d and 0.7 for a metal's p."}, "notes": ["Our DFT code projects the states on free atoms' orbitals, made orthogonal by Löwdin's method, and our own script averages over energy, so counts and shares are approximate.", "A shell's centre is the mean energy of the middle 80% of its filled states, over all its element's atoms, and its marks are the means around their 10% and 90% points. Its count includes its share of the bonds, so a formally empty shell has one too.", "Energies are from the Fermi level, and states are counted down to −12 eV, or −17 for Y 4d and P 3p. A shell may have gaps between its marks, so its centre is a mean and needn't be a level. Weight in a distant band can pull a mark far out, and the centre too.", "Densities of states are of both spins, and are converged to about 5%, except beside narrow peaks and in dips. Those at the Fermi level are averaged over about 0.1 eV, so beside a steep edge they take in its tail.", "The rest of the states lies in shells that aren't named, such as most elements' outer s, or in no orbital, as between the atoms. Most metals' empty p shells aren't projected on, so their neighbours' counts and shares take in part of that weight.", "The empty d shell of Ca is projected on for the shares, and not for the counts.", "The d shells of Ca and Y are wide enough to take in part of the neighbours' states, so their weight in the filled states and at the Fermi level can be too high."], "structure": {"cell": {"a": 4.15, "c": 8.719}, "sites": [["Ca", "1a", 0, 0, 0], ["Y", "1b", 0, 0, 0.5], ["Pd", "1c", 0.5, 0.5, 0], ["Pd", "4i", 0, 0.5, 0.2398], ["P", "2h", 0.5, 0.5, 0.3725]], "relaxed_in": "r²SCAN", "starting_structure": "a calculated one from the Alexandria database"}, "values": {"filled_shells": {"Y 4d": {"electrons_per_atom": 2.0, "centre_eV": -3.58, "lower_mark_eV": -9.2, "upper_mark_eV": -0.7}, "Pd 4d": {"electrons_per_atom": 9.4, "centre_eV": -3.47, "lower_mark_eV": -5.3, "upper_mark_eV": -1.8}, "P 3p": {"electrons_per_atom": 3.6, "centre_eV": -5.17, "lower_mark_eV": -7.8, "upper_mark_eV": -1.2}}, "states_at_the_fermi_level_per_eV_per_atom": 0.19, "mean_states_per_eV_per_atom_in_ranges_from_the_fermi_level": {"−1.5 to 0 eV": 0.42, "−0.3 to 0 eV": 0.17, "0 to 0.3 eV": 0.25, "0 to 1.5 eV": 0.35}, "shares_at_the_fermi_level_percent": {"Pd 4d": 39, "P 3p": 21, "Y 4d": 16, "Ca 3d": 5, "the rest": 20}, "states_at_the_fermi_level_per_eV_per_atom_of_its_element": {"Ca 3d": 0.077, "Y 4d": 0.27, "Pd 4d": 0.13, "P 3p": 0.18}}, "ground_state": {"method": "r²SCAN", "program": "our DFT code", "energy_above_hull_meV_per_atom": 60, "magnetic_order": "none"}, "notes_on_the_results": {"notes": ["Within 1.5 eV of the Fermi level the density of states, per eV and atom and averaged over about 0.1 eV, is highest (0.71) at −0.95 eV. Within 1.5 eV of the Fermi level it is lowest (0.17) at −0.25 eV."]}, "run_times": {"this_property": ["Our DFT code, r²SCAN single point with density of states, 2 runs (9 atoms, 324 k-points, 2,048-point k-mesh for the density of states): 12 to 18 s each on 16 vCPUs (AMD EPYC).", "Of these, the runs added for the analysis of the shells (methods run: r²SCAN) used 4.8 vCPU-minutes.", "Of these, the runs added for the analysis of the Fermi level (methods run: r²SCAN) used 3.2 vCPU-minutes.", "A calculation may also rest on runs that weren't added for it."]}}